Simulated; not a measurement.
{"formula": "HfMoGa6", "space_group": "P4/mmm", "property": "orbital make-up of the electronic states", "method": {"name": "r²SCAN, with Löwdin's projections of the states", "program": "our DFT code", "known_error": "In our tests on 61 crystals, our DFT code and VASP agreed within 0.05 eV on a centre and 1 point on a share nine times in ten, but another choice of orbitals often changes a share by 10 to 60% of itself, and typically moves a centre by 0.1 eV, or by 0.3 for an early metal's d and 0.7 for a metal's p."}, "notes": ["Our DFT code projects the states on free atoms' orbitals, made orthogonal by Löwdin's method, and our own script averages over energy, so counts and shares are approximate.", "A shell's centre is the mean energy of the middle 80% of its filled states, over all its element's atoms, and its marks are the means around their 10% and 90% points. Its count includes its share of the bonds, so a formally empty shell has one too.", "Energies are from the Fermi level, and states are counted down to −17 eV. A shell may have gaps between its marks, so its centre is a mean and needn't be a level. Weight in a distant band can pull a mark far out, and the centre too.", "Densities of states are of both spins, and are converged to about 5%, except beside narrow peaks and in dips. Those at the Fermi level are averaged over about 0.1 eV, so beside a steep edge they take in its tail.", "The rest of the states lies in shells that aren't named, such as most elements' outer s, or in no orbital, as between the atoms. Most metals' empty p shells aren't projected on, so their neighbours' counts and shares take in part of that weight.", "These states are calculated without spin–orbit coupling, which would split Hf 5d."], "caution": "The crystal's structure or ground state is in some doubt; see the notes after the results.", "values": {"filled_shells": {"Hf 5d": {"electrons_per_atom": 3.5, "centre_eV": -2.79, "lower_mark_eV": -7.2, "upper_mark_eV": -0.8}, "Mo 4d": {"electrons_per_atom": 5.5, "centre_eV": -2.64, "lower_mark_eV": -6.1, "upper_mark_eV": -0.7}, "Ga 4s": {"electrons_per_atom": 1.0, "centre_eV": -7.06, "lower_mark_eV": -10.9, "upper_mark_eV": -3.0}, "Ga 4p": {"electrons_per_atom": 2.0, "centre_eV": -4.51, "lower_mark_eV": -9.6, "upper_mark_eV": -1.5}}, "states_at_the_fermi_level_per_eV_per_atom": 0.35, "mean_states_per_eV_per_atom_in_ranges_from_the_fermi_level": {"−1.5 to 0 eV": 0.3, "−0.3 to 0 eV": 0.28, "0 to 0.3 eV": 0.5, "0 to 1.5 eV": 0.42}, "shares_at_the_fermi_level_percent": {"Mo 4d": 50, "Ga 4p": 24, "Hf 5d": 18, "Ga 4s": 6, "the rest": 2}, "states_at_the_fermi_level_per_eV_per_atom_of_its_element": {"Hf 5d": 0.51, "Mo 4d": 1.39, "Ga 4s": 0.027, "Ga 4p": 0.11}}, "structure": {"cell": {"a": 3.804, "c": 8.734}, "sites": [["Hf", "1a", 0, 0, 0], ["Mo", "1d", 0.5, 0.5, 0.5], ["Ga", "1b", 0, 0, 0.5], ["Ga", "1c", 0.5, 0.5, 0], ["Ga", "4i", 0, 0.5, 0.2559]], "relaxed_in": "r²SCAN", "starting_structure": "a calculated one, made by putting other elements into a structure from the Materials Project or the Crystallography Open Database and relaxing it with the learned potential PET-OMat"}, "ground_state": {"method": "r²SCAN", "program": "our DFT code", "energy_above_hull_meV_per_atom": 50, "magnetic_order": "ferromagnetic"}, "notes_on_the_results": {"notes": ["Within 1.5 eV of the Fermi level the density of states, per eV and atom and averaged over about 0.1 eV, is highest (0.56) at +0.75 eV. Within 1.5 eV of the Fermi level it is lowest (0.16) at −0.45 eV.", "The remaining notes are on the crystal's structure and ground state.", "DFT often gives a metal weak moments that the real one lacks, so this one's may not be real."]}, "run_times": {"this_property": ["Our DFT code, r²SCAN single point with density of states, 4 runs (16 atoms, 13×13×13 k-mesh for the density of states, spin-polarised): from 90 s (7×7×7 k-mesh) to 11 min (11×11×11 k-mesh) on 16 vCPUs (AMD EPYC), summing to 21 min."]}}